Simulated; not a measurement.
{"formula": "Ca2Cu", "space_group": "C2/m", "property": "electric field gradients and quadrupole couplings", "method": {"name": "r²SCAN", "program": "dft", "known_error": "In our tests on 74 crystals, 83 quadrupole couplings of various elements lay typically 10% from the measured ones, and within 25% four times in five, though small ones can be far off."}, "notes": ["The gradients are for atoms at rest. Vzz is the tensor's principal value of largest size. A coupling is the size of eQVzz/h, for the isotope's tabulated quadrupole moment Q (Stone, IAEA, INDC(NDS)-0833, 2021). A site's number counts its element's sites in the structure's order."], "caution": "Some of these results are doubtful; see the notes after them.", "values": {"sites": {"Ca1": {"Vzz_1e21_V_per_m2": 1.34, "asymmetry": 0.3, "isotope": "43Ca", "quadrupole_coupling_size_MHz": 1.32, "highest_NQR_line_MHz": 0.28}, "Ca2": {"Vzz_1e21_V_per_m2": 0.67, "asymmetry": 0.69, "isotope": "43Ca", "quadrupole_coupling_size_MHz": 0.656, "highest_NQR_line_MHz": 0.134}, "Cu": {"Vzz_1e21_V_per_m2": -2.22, "asymmetry": 0.94, "Vzz_axis": "towards a neighbouring Cu", "isotope": "63Cu", "quadrupole_coupling_size_MHz": 11.8, "highest_NQR_line_MHz": 6.73}}}, "structure": {"cell": {"a": 13.104, "b": 3.978, "c": 8.72, "beta": 127.81}, "sites": [["Ca", "4i", 0.0789, 0, 0.3757], ["Ca", "4i", 0.3207, 0, 0.9109], ["Cu", "4i", 0.3945, 0, 0.3379]], "relaxed_in": "r²SCAN", "starting_structure": "a calculated one from the Alexandria database"}, "ground_state": {"method": "r²SCAN", "program": "dft", "energy_above_hull_meV_per_atom": 29, "magnetic_order": "none"}, "notes_on_the_results": {"notes": ["By Löwdin's projections, Cu's d orbitals hold 9.78 electrons, and dxy + dx²−y² − (dxz + dyz)/2 − dz² is +0.01, with z along the axis of Vzz. These counts move charge from anions to cations, so they compare only between sites with like neighbours, and to about 0.03 electron. A positive imbalance makes Vzz more positive, but uneven p orbitals, which aren't counted, often outweigh it.", "At Ca1 and Ca2, a coarser mesh of k-points may change the gradient by up to a quarter, or by 0.04 × 10²¹ V/m² where it is small.", "Where the asymmetry is near 1, Vzz's sign and axis say little.", "The remaining notes are on the crystal's structure and ground state.", "The crystal lies 29 meV per atom above another structure of this formula, one from the Materials Project in space group Pnma."]}, "run_times": {"this_property": ["r²SCAN single point with electric field gradients, 2 runs (6 atoms): 18 s (1,080 k-points) and 44 s (2,400 k-points) on 16 vCPUs (Intel Xeon).", "r²SCAN single point (6 atoms, 540 k-points): 49 s on 4 vCPUs (Intel Xeon).", "Together these used 20 vCPU-minutes."]}}